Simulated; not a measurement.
{"step": "SiHCH2CHCH2* → CH2CHCH2* + SiH*", "face": "CoSi₂(111)", "about": "Part of a network of reactions for the thermal atomic layer deposition of CoSi2 on itself. The slab was cut from the crystal at rev-vdW-DF2's lattice (a = 5.349 Å), and is 10.7 Å thick, with its lowest 50% of atoms held and Si outermost. In rev-vdW-DF2 it had the lowest surface energy of 18 endings of 9 low-index faces that aren't polar, each in its smallest cell, at chemical potentials midway between those of the film's equilibria with its two neighbouring solids. In rev-vdW-DF2's tests of this slab with Cl, CO and an adatom, a finer k-mesh than the energies' moved an energy of adsorption by up to 0.02 eV (1.6%), a wider cell (where the site was the same) by 0.01 eV (1.2%), and more held layers by 0.09 eV (7.5%), where the percentages are of those energies' mean size.", "method": "Plane-wave PAW DFT in our DFT code. rev-vdW-DF2 made the structures and vibrations, from starts that learned potentials proposed, and r²SCAN+rVV10, optB88-vdW and RPBE are single points on those structures. optB88-vdW is close kin to rev-vdW-DF2, so their agreement shows little, and RPBE has no dispersion, so it binds large fragments too weakly. A star marks what is adsorbed. Each fragment is alone in its cell on a clean face, where a film that grows is crowded and rough. Energies are electronic, with no zero-point energy unless they say so. The slab is Co36Si72, with its lowest 54 atoms held, in a cell of 1.12 nm² by 27.5 Å, with a dipole correction. Its k-mesh is 2×2 shifted for structures and 3×3 shifted for energies, which are extrapolated from a Gaussian smearing of 0.2 eV. Each energy had a search for lower electronic states. rev-vdW-DF2's also tested for a magnet, and the other methods have spin only where it found one. Wavenumbers are with the slab held still, so by the reduced mass the stretch of a bond to one of its atoms is too low, by up to about half where that atom is much the lighter. Reactants and products are each at their lowest found, and apart, from runs that aren't among those timed here. Atoms count as bonded within 1.22 times the sum of their covalent radii plus 0.1 Å, and hollows of different stacking aren't told apart.", "search": "The learned potential PET-MAD began 18 scans and 40 guesses with the bonds half made, and refined the lowest, which it also tried at 24 other places. Another learned potential climbed from 32 copies of the lowest tops. DFT tried 3 of the lowest paths, and a lower one may exist. Moves between sites and conformers are taken to be faster than the step. One calculator jumped between all these structures, which is the likely cause of any warning on its trajectory's energy.", "known_errors": ["Against 15 barriers of small molecules on Ru, Rh, Ir and NiAl, derived from measurements (three are those of functionals that match molecular beams, one of them RPBE), the mean absolute error was 0.41 eV (46% of the mean size) in rev-vdW-DF2, 0.50 (55%) in r²SCAN+rVV10, 0.35 (39%) in optB88-vdW and 0.16 (18%) in RPBE. On average rev-vdW-DF2 put the 7 from the gas 0.56 eV (77%) too low, the 5 splittings on the surface 0.29 eV (31%) too low and the 3 recombinations 0.28 eV (22%) too high. In rev-vdW-DF2, 29 differences between them of over 0.2 eV (0.87 on average) were 58% off, and 86% had the right sign. So rev-vdW-DF2 missed our pass mark (0.2 eV and 25%, with differences under 50% off and 85% right in sign). RPBE met it. Trends between faces are barely tested. No measured case had a halogen, a precursor or a large ligand, or was on Mo or a silicide.", "A random 162 steps were searched again on PET-MAD alone, about three times as hard and from another seed. In rev-vdW-DF2 its top was over 0.1 eV lower (about 14% of a typical barrier) in 24, and that much higher in 11. Only 10 of the lower ones were converged saddles that lead to the products, and those were at most 0.5 eV lower.", "As a test of the program alone, VASP made r²SCAN+rVV10 single points on the same structures for 1099 steps of smaller fragments without spin. Its barriers differed from our DFT code's by a mean 0.004 eV (0.6% of their mean size), and by at most 0.03."], "outcome": "The top is a saddle that was converged on DFT's forces, with a negative curvature along its mode. DFT relaxations from its two sides gave the structures before and after it. Those could stop at 0.05 eV/Å, so either may be a shelf and no true minimum.", "top_above_the_reactants_eV": {"rev-vdW-DF2": 0.82, "r²SCAN+rVV10": 0.88, "optB88-vdW": 0.79, "RPBE": 0.58, "range": "0.30 eV, 39% of their mean size (0.09 eV without RPBE)"}, "reaction_energy_eV": {"rev-vdW-DF2": -0.05, "r²SCAN+rVV10": -0.32, "optB88-vdW": 0.11, "RPBE": -0.22, "range": "0.43 eV, 246% of their mean size (0.43 eV without RPBE)", "signs": "differ"}, "rates": {"about": "By transition-state theory, at kT/h over the highest in free energy of the top and the two sides, with no tunnelling, diffusion or count of equivalent paths. Where two fragments meet, a constant is per site, and is to be multiplied by both coverages. The adsorbate's atoms vibrate harmonically on a rigid slab, with imaginary modes and those under 50 cm⁻¹ raised to that, which understates the entropy of what is loosely bound.", "°C": [200, 300, 400], "forward": {"rev-vdW-DF2_zero_point_change_to_the_top_eV": -0.01, "rev-vdW-DF2_prefactor_over_the_top_at_300_°C_per_s": "6.4e+13", "log10_rate_constant_per_s": {"rev-vdW-DF2": [5.1, 6.7, 7.8], "r²SCAN+rVV10": [4.5, 6.2, 7.4], "optB88-vdW": [5.5, 7.0, 8.1], "RPBE": [7.6, 8.8, 9.6], "range": [3.1, 2.6, 2.2], "range_without_RPBE": [1.0, 0.8, 0.7]}}, "backward": {"rev-vdW-DF2_zero_point_change_to_the_top_eV": -0.02, "rev-vdW-DF2_prefactor_over_the_top_at_300_°C_per_s": "4.3e+13", "log10_rate_constant_per_s": {"rev-vdW-DF2": [4.5, 6.1, 7.3], "r²SCAN+rVV10": [1.0, 3.3, 4.8], "optB88-vdW": [6.6, 7.9, 8.8], "RPBE": [5.2, 6.7, 7.8], "range": [5.6, 4.6, 4.0], "range_without_RPBE": [5.6, 4.6, 4.0]}}}, "in_rev-vdW-DF2": {"apart": {"SiHCH2CHCH2*": "C to 1 Co and 1 Si; C to 1 Si; Si to 1 Co and 2 Si", "CH2CHCH2*": "C to 1 Co and 1 Si; C to 1 Co; C to 1 Si", "SiH*": "Si to 3 Co and 4 Si"}, "along_the_path": {"before": {"eV_against_the_top_on_the_structures_mesh": -0.73, "parting_C6–Si9_Å": 1.94, "bonded": "C to 1 Si; Si to 1 Co and 2 Si"}, "top": {"eV_against_the_top_on_the_structures_mesh": 0.0, "parting_C6–Si9_Å": 2.68, "bonded": "C to 1 Si; Si to 1 Co and 3 Si"}, "after": {"eV_against_the_top_on_the_structures_mesh": -0.58, "parting_C6–Si9_Å": 3.91, "bonded": "C to 1 Si; Si to 3 Co and 4 Si"}}, "at_the_top": {"bonds_to_the_slab_Å": {"C1–Si(s)": [1.97], "Si9–Co(s)": [2.29], "Si9–Si(s)": [2.35, 2.43, 2.82]}, "own_bonds_Å": {"C1–C4": 1.46, "C4–C6": 1.35, "Si9–H10": 1.49}, "bader_charge_e": -0.25, "bader_charges_e": {"C1": -0.55, "C4": -0.01, "C6": -0.13, "Si9": 0.86}, "work_function_eV": {"clean": 5.15, "with_it": 4.44}, "d_band_centre_of_the_bonded_atoms_when_clean_eV": -1.26, "largest_move_of_a_slab_atom_Å": 0.17, "wavenumbers_cm-1": "193i 62 92 131 145 214 252 285 359 452 493 559 699 740 868 940 982 1029 1045 1185 1272 1365 1413 1573 2136 2935 2998 3022 3025 3120", "structure_Å": "C1 0.00 0.00 2.03; H2 -0.69 -0.82 2.28; H3 1.04 -0.30 2.24; C4 -0.36 1.26 2.68; H5 0.36 2.08 2.59; C6 -1.55 1.50 3.27; H7 -1.76 2.46 3.75; H8 -2.26 0.69 3.47; Si9 -3.13 2.04 1.18; H10 -3.97 2.41 2.35; Si(s) 0.02 0.12 0.06; Si(s) -3.78 2.32 -1.55; Co(s) -1.93 1.27 -0.62; Si(s) -3.81 0.02 0.02; Si(s) -1.76 3.54 -0.01"}}, "run_times": ["a search for a fragment's poses with the learned potential PET-MAD (118 atoms): 852 s on 16 vCPUs (AMD EPYC).", "a search for a step's saddles with the learned potential PET-MAD (118 atoms): 1,790 s on 16 vCPUs (AMD EPYC).", "rev-vdW-DF2 search for a saddle and its ends in our DFT code, with the learned potential PET-MAD choosing the steps, 2 runs (118 atoms): 655 to 880 s each on 16 vCPUs (AMD EPYC).", "rev-vdW-DF2 relaxation of a slab in our DFT code (108 atoms): 32 s on 16 vCPUs (AMD EPYC).", "rev-vdW-DF2 single point on a slab in our DFT code, with a search for lower electronic states, 3 runs (108 to 118 atoms): 19 to 394 s each on 16 vCPUs (AMD EPYC).", "r²SCAN+rVV10 single point on a slab in our DFT code, with a search for lower electronic states, 2 runs (108 to 118 atoms): 115 to 266 s each on 16 vCPUs (AMD EPYC).", "optB88-vdW single point on a slab in our DFT code, with a search for lower electronic states, 2 runs (108 to 118 atoms): 45 to 89 s each on 16 vCPUs (AMD EPYC).", "RPBE single point on a slab in our DFT code, with a search for lower electronic states, 2 runs (108 to 118 atoms): 34 to 57 s each on 16 vCPUs (AMD EPYC).", "searches for saddles and their ends with a learned potential, and not DFT (118 atoms): 23 s on one shared H100.", "rev-vdW-DF2 force constants of an adsorbate by finite differences in our DFT code, 2 runs (118 atoms): 730 to 760 s each on 16 vCPUs (AMD EPYC)."]}